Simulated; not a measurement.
{"formula": "AlSbO4", "space_group": "Pnc2", "property": "orbital make-up of the electronic states", "method": {"name": "r²SCAN, with Löwdin's projections of the states", "program": "our DFT code", "known_error": "In our tests on 61 crystals, our DFT code and VASP agreed within 0.05 eV on a centre and 1 point on a share nine times in ten, but another choice of orbitals often changes a share by 10 to 60% of itself, and typically moves a centre by 0.1 eV, or by 0.3 for an early metal's d and 0.7 for a metal's p."}, "notes": ["Our DFT code projects the states on free atoms' orbitals, made orthogonal by Löwdin's method, and our own script averages over energy, so counts and shares are approximate.", "A shell's centre is the mean energy of the middle 80% of its filled states, over all its element's atoms, and its marks are the means around their 10% and 90% points. Its count includes its share of the bonds, so a formally empty shell has one too.", "What a shell has below the lowest energy that is counted, as in the 2s bands of N, O and F, is left out, so its count can be short.", "Energies are from the valence-band top, and states are counted down to −12 eV, or −17 for Sb 5s. A shell may have gaps between its marks, so its centre is a mean and needn't be a level. Weight in a distant band can pull a mark far out, and the centre too.", "The shares of the highest filled and the lowest empty state are means over any states that are degenerate with them. Those within 0.3 eV can differ, since a flatter band nearby can outweigh that state.", "The rest of the states lies in shells that aren't named, such as most elements' outer s, or in no orbital, as between the atoms.", "These states are calculated without spin–orbit coupling, which would split Sb 5p.", "The remaining notes are on the crystal's structure and ground state.", "The gap in r²SCAN is typically 20 to 30% too narrow, by our tests."], "values": {"filled_shells": {"Al 3p": {"electrons_per_atom": 0.7, "centre_eV": -3.94, "lower_mark_eV": -6.2, "upper_mark_eV": -2.2}, "Sb 5s": {"electrons_per_atom": 0.7, "centre_eV": -8.57, "lower_mark_eV": -9.7, "upper_mark_eV": -5.3}, "Sb 5p": {"electrons_per_atom": 1.1, "centre_eV": -5.21, "lower_mark_eV": -7.0, "upper_mark_eV": -3.0}, "O 2p": {"electrons_per_atom": 5.1, "centre_eV": -2.92, "lower_mark_eV": -6.5, "upper_mark_eV": -0.6}}, "shares_within_0.3_eV_of_the_valence_band_top_percent": {"O 2p": 98, "the rest": 1}, "shares_within_0.3_eV_of_the_conduction_band_bottom_percent": {"Sb 5s": 40, "O 2p": 24, "Al 3p": 1, "Sb 5p": 1, "the rest": 34}, "shares_of_the_highest_filled_state_percent": {"O 2p": 98, "the rest": 1}, "shares_of_the_lowest_empty_state_percent": {"Sb 5s": 41, "O 2p": 21, "Al 3p": 1, "the rest": 37}}, "structure": {"cell": {"a": 4.881, "b": 4.489, "c": 5.518}, "sites": [["Al", "2a", 0, 0, 0], ["Sb", "2b", 0.5, 0, 0.3214], ["O", "4c", 0.1667, 0.2341, 0.2735], ["O", "4c", 0.3201, 0.7258, 0.5472]], "relaxed_in": "r²SCAN", "starting_structure": "a calculated one from the Alexandria database"}, "ground_state": {"method": "r²SCAN", "program": "our DFT code", "energy_above_hull_meV_per_atom": 34, "magnetic_order": "none"}, "notes_on_the_results": {"notes": ["The remaining notes are on the crystal's structure and ground state.", "The crystal lies 34 meV per atom above another structure of this formula, one from OQMD in space group I4_1md."]}, "run_times": {"this_property": ["Our DFT code, r²SCAN single point with density of states (12 atoms, 150 k-points, 1,560-point k-mesh for the density of states): 22 s on 16 vCPUs (AMD EPYC)."]}}